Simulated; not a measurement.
{"formula": "ScAl7N8", "space_group": "Cm", "property": "a dopant's or impurity's charge states, levels and formation energy", "of": {"defect": "Ag on Sc's site"}, "series": ["Guests on Sc's site in ScAl7N8 (Cm)", "Ag on Sc's site in different crystals"], "results": {"r²SCAN": {"method": {"name": "r²SCAN supercell at one k-point, searched from several starting structures in PBEsol, corrected for its size, and set against HSE06's band edges, with the energies of the states that are stable or nearly so from a larger supercell of 128 atoms", "program": "VASP 6.6.1 for the supercells and the alignment of the band edges, and our DFT code for the host's permittivities, gap in HSE06 and competing phases, with our own scripts for the search, the relaxations and the size correction", "known_error": "As it's run here, against 33 measured levels of 4d and 5d metals on a site (21 in Si or Ge), this method was 0.18 eV off on average, or 14% of the gap (35% at worst), and mostly too high, where guessing mid-gap is 26% off. Any that it didn't find in the gap (5) count as at its edge. That passed our mark. The tests of the method as it's run here weren't blind: the calculation, and our rules for which values count, were refined after results on those cases had been seen, though nothing was fitted to them. Localised holes have come out as much as 0.8 eV too deep, which for Zn in Ga₂O₃ was 108% of the measured depth. Formation energies were checked only for 8 interstitial 3d metals in Si, and were 0.43 eV (16%) from measured ones on average, and mostly too low.", "formation_energies": "They are VASP's, all raised by 0.08 eV, which is our DFT code's difference from it on single points at a charge of −2, each with its own elements. That is because VASP's PAW files here are lighter."}, "values": {"host_band_gap_in_HSE06_eV": 5.35, "stable_charges": [2, 1, 0, -1, -2], "transition_levels": [{"charges": "+2/+1", "above_valence_band_eV": 0.31, "below_conduction_band_eV": 5.04}, {"charges": "+1/0", "above_valence_band_eV": 1.53, "below_conduction_band_eV": 3.81}, {"charges": "0/-1", "above_valence_band_eV": null, "below_conduction_band_eV": null}, {"charges": "-1/-2", "rests_on": "the carrier's orbital in the distorted cell without it, which avoids self-interaction", "above_valence_band_eV": 2.99, "below_conduction_band_eV": 2.35, "kind": "hole localised at the defect"}], "formation_energy_with_fermi_level_at_valence_band_top_eV": {"+4": 3.6, "+2": 2.98, "+1": 3.29, "0": 4.83, "-1": 6.91, "-2": 9.9, "-3": 16.13}, "formation_energy_with_fermi_level_in_mid_gap_eV": 4.24, "growth_for_these_energies": {"favours_the_defect": "most", "chemical_potentials_from_elements_at_0_K_eV": {"Ag": 0.0, "Sc": -3.33}, "in_equilibrium_with": ["the phases into which the crystal would decompose, in its place", "elemental Ag", "N₂ gas at 1000 K and 1 bar", "solid ScN from the Materials Project"]}, "unpaired_electrons": {"+2": 2, "+1": 3, "0": 2, "-1": 1, "-2": 0}, "capture_of_a_carrier": {"charge_before": -1, "captures": "electron", "zero_phonon_line_eV": 2.35, "relaxation_energy_eV": 0.55, "mean_phonon_energy_meV": 83, "huang_rhys_factor": 6.5, "classical_barrier_to_nonradiative_capture_eV": 1.5, "emission_peak_if_radiative_eV": 1.81, "emission_width_at_300_K_eV": 0.52}}, "bader_charges": {"method": "Bader's partition of r²SCAN's density in our DFT code, on VASP's structures and spins, in units of e. They are usually much smaller than formal charges.", "by_the_cell's_charge": {"+2": {"guest": 0.83, "atom_that_it_replaces": 1.87, "nearest_neighbours": [{"element": "N", "count": 4, "mean_charge": -1.85, "in_the_perfect_crystal": -2.34}]}, "+1": {"guest": 0.75, "atom_that_it_replaces": 1.87, "nearest_neighbours": [{"element": "N", "count": 4, "mean_charge": -1.94, "in_the_perfect_crystal": -2.34}]}, "0": {"guest": 0.67, "atom_that_it_replaces": 1.87, "nearest_neighbours": [{"element": "N", "count": 4, "mean_charge": -2.09, "in_the_perfect_crystal": -2.34}]}, "−2": {"guest": 0.31, "atom_that_it_replaces": 1.87, "nearest_neighbours": [{"element": "N", "count": 4, "mean_charge": -2.34, "in_the_perfect_crystal": -2.34}]}}}, "second_code": {"method": "Our DFT code repeated the stable states in r²SCAN as single points on VASP's structures and spins, with its own PAW files and its own energies of the elements. It then searched each for a lower electronic state, with the spin free and the atoms held. The structures, the band edges, any change in a larger supercell and any hydrogen-like estimate are taken from the first calculation, so those aren't checked. For a localised carrier only the closed shell at its structure was repeated, since its energy is taken from that.", "levels_above_valence_band": {"(+2/+1)": {"VASP_eV": 0.31, "dft_eV": 0.31, "difference_as_percent_of_the_gap": 0.1}, "(+1/0)": {"VASP_eV": 1.53, "dft_eV": 1.52, "difference_as_percent_of_the_gap": -0.2}, "(−1/−2)": {"VASP_eV": 2.99, "dft_eV": 2.95, "difference_as_percent_of_the_gap": -0.7}}, "formation_energy_from_the_elements_in_mid_gap": {"VASP_eV": 7.49, "dft_eV": 7.57, "difference_as_percent": 1.1}, "search_by_charge": {"+2": "It found no state more than 0.05 eV lower.", "+1": "It found no state more than 0.05 eV lower.", "0": "It found no state more than 0.05 eV lower.", "−2": "It found no state more than 0.05 eV lower."}}}, "HSE06": {"method": {"name": "HSE06 supercell at one k-point, with the atoms relaxed from where r²SCAN left them after a search in PBEsol, and corrected for its size, with r²SCAN's changes of energy in a larger supercell of 128 atoms", "program": "Our DFT code, after the semilocal runs in VASP 6.6.1, with our own scripts for the search, the relaxations and the size correction", "known_error": "As it's run here, against 33 measured levels of 4d and 5d metals on a site (21 in Si or Ge), this method was 0.12 eV off on average, or 10% of the gap (32% at worst), and mostly too high, where guessing mid-gap is 26% off. Any that it didn't find in the gap (6) count as at its edge. That passed our mark. The tests of the method as it's run here weren't blind: the calculation, and our rules for which values count, were refined after results on those cases had been seen, though nothing was fitted to them. It usually binds a localised hole less deeply than the study in r²SCAN does."}, "values": {"host_band_gap_eV": 5.35, "stable_charges": [4, 1, 0, -1, -2], "transition_levels": [{"charges": "+4/+1", "above_valence_band_eV": 0.11, "below_conduction_band_eV": 5.24}, {"charges": "+1/0", "above_valence_band_eV": 1.3, "below_conduction_band_eV": 4.05}, {"charges": "0/-1", "above_valence_band_eV": 1.95, "below_conduction_band_eV": 3.39}, {"charges": "-1/-2", "above_valence_band_eV": 2.61, "below_conduction_band_eV": 2.74}], "capture_of_a_carrier": {"charge_before": -1, "captures": "electron", "zero_phonon_line_eV": 2.74, "relaxation_energy_eV": 0.55, "mean_phonon_energy_meV": 83, "huang_rhys_factor": 6.6, "classical_barrier_to_nonradiative_capture_eV": 2.17, "emission_peak_if_radiative_eV": 2.19, "emission_width_at_300_K_eV": 0.52}}}, "DD-RSH-CAM": {"method": {"name": "DD-RSH-CAM supercell at one k-point, with the atoms relaxed from where r²SCAN left them after a search in PBEsol, and corrected for its size, with r²SCAN's changes of energy in a larger supercell of 128 atoms", "program": "Our DFT code, after the semilocal runs in VASP 6.6.1, with our own scripts for the search, the relaxations and the size correction", "known_error": "As it's run here, against 31 measured levels of 4d and 5d metals on a site (21 in Si or Ge), this method was 0.17 eV off on average, or 13% of the gap (32% at worst), and mostly too high, where guessing mid-gap is 25% off. Any that it didn't find in the gap (6) count as at its edge. That passed our mark. It gave no value for 2 more. The tests of the method as it's run here weren't blind: the calculation, and our rules for which values count, were refined after results on those cases had been seen, though nothing was fitted to them. Localised holes have come out over 1 eV too deep, which for Li in MgO is over 150% of the measured depth."}, "values": {"host_band_gap_eV": 6.0, "stable_charges": [4, 1, 0, -1, -2], "further_charges_may_be_stable": true, "transition_levels": [{"charges": "+4/+1", "above_valence_band_eV": 0.7, "below_conduction_band_eV": 5.3}, {"charges": "+1/0", "above_valence_band_eV": 1.9, "below_conduction_band_eV": 4.11}, {"charges": "0/-1", "above_valence_band_eV": 2.48, "below_conduction_band_eV": 3.53}, {"charges": "-1/-2", "above_valence_band_eV": 3.08, "below_conduction_band_eV": 2.92}], "capture_of_a_carrier": {"charge_before": -1, "captures": "electron", "zero_phonon_line_eV": 2.92, "relaxation_energy_eV": 0.58, "mean_phonon_energy_meV": 82, "huang_rhys_factor": 7.1, "classical_barrier_to_nonradiative_capture_eV": 2.36, "emission_peak_if_radiative_eV": 2.34, "emission_width_at_300_K_eV": 0.54}}}}, "agreement": "The functionals r²SCAN, HSE06 and DD-RSH-CAM agree that this defect can turn positive (a donor level) or negative (an acceptor level), but not on its charges: in r²SCAN it is stable at a charge of +2, +1, 0, −1 and −2; in HSE06 and DD-RSH-CAM at +4, +1, 0, −1 and −2. A level counts here however deep it is, and needn't dope the crystal. Further charges may be stable in DD-RSH-CAM. Of the levels that can be compared, (+4/+1) differs most: HSE06 and DD-RSH-CAM put it 2% and 12% of the way up their gaps, and differ by 10% of the gap. Levels that aren't settled in r²SCAN are left out of this comparison, and may differ more. These results aren't independent: the hybrids start from r²SCAN's structures and spins, or from each other's, and try no other charge, and r²SCAN takes HSE06's band edges.", "formation_energy_from_the_elements_in_mid_gap": {"about": "The guest comes from its element at 0 K, and any atom that it replaces returns to its own, so no compound limits their chemical potentials. The Fermi level is in the middle of HSE06's gap, and each method has its own lowest charge there. The elements have r²SCAN's structures and magnetic orders in each method, but for weak moments and moves worth under 0.05 eV, and any change that r²SCAN found in a larger supercell is added in each. Unless it's noted otherwise, the r²SCAN and rev-vdW-DF2 values are VASP's, shifted by our DFT code's difference from it on single points in r²SCAN. The HSE06 value comes from the same code and supercells as its levels, with no dispersion forces. The rev-vdW-DF2 value comes from single points in VASP on r²SCAN's structures and spins, at each charge within 0.5 eV of the lowest in r²SCAN. HSE06's and rev-vdW-DF2's formation energies haven't been checked against measurements. The charge in mid-gap is −1 in r²SCAN, −2 in HSE06. HSE06's value rests on elemental Sc, and a hybrid is poorly suited to a metal with partly filled d bands.", "r²SCAN": {"program": "VASP, shifted towards our DFT code", "charge": -1, "energy_eV": 7.57}, "HSE06": {"program": "our DFT code", "charge": -2, "energy_eV": 7.79, "by_charge_with_fermi_level_at_valence_band_top_eV": {"+4": 6.96, "+1": 7.28, "0": 8.58, "−1": 10.53, "−2": 13.14}}, "rev-vdW-DF2": {"no_value": "In r²SCAN the state in mid-gap has a localised carrier that this functional isn't expected to hold, so it wasn't run."}, "agreement": {"on_the_sign": "they agree", "spread_eV": 0.22, "spread_as_percent_of_the_mean_size": 3}}, "explaining_quantities": {"about": "These are for the first supercell, and the charges that came out stable, except those whose energy is only an estimate. Each functional relaxes from the last one's structure, and stops once it's predicted to gain under 8 meV more (16 in r²SCAN, after its first step), so distances may be a few hundredths of an Å off its own minimum, or still the last one's. One k-point can split bonds that should be equal, by as much as 6% for a soft centre in a narrow gap, and so a splitting of that size doesn't show a real distortion. A guest's move off its site may be false too. Orbitals are Kohn–Sham ones at the supercell's one k-point, which misses the band edges, and count from that functional's own valence-band top with no correction for the cell's charge, so they aren't transition levels. The nearest atoms needn't all be bonded.", "host_band_edges_on_r²SCAN's_structure_with_the_mean_potentials_aligned": {"r²SCAN": {"valence_band_top_eV": 0.0, "conduction_band_bottom_eV": 4.67}, "HSE06": {"valence_band_top_eV": -0.62, "conduction_band_bottom_eV": 4.72}}, "host_static_permittivity_in_r²SCAN_principal_values": [8.4, 8.5, 10.1], "r²SCAN": {"moments_and_shares": "within VASP's atomic spheres", "nearest_atoms_of_the_replaced_atom_Å": {"N": [2.03, 2.03, 2.04, 2.07]}, "by_charge": {"+2": {"nearest_atoms_Å": {"N": [2.08, 2.09, 2.09, 2.12]}, "guest_off_its_site_Å": 0.02, "largest_move_of_a_host_atom_Å": 0.08, "the_cell's_moment_μB": 2, "moment_on_the_guest_μB": 0.36, "highest_filled_orbital": {"eV": -0.06, "percent_on_the_guest": 17}, "lowest_empty_orbital": {"eV": 0.24, "percent_on_the_guest": 26}}, "+1": {"nearest_atoms_Å": {"N": [2.11, 2.11, 2.11, 2.13]}, "guest_off_its_site_Å": 0.05, "largest_move_of_a_host_atom_Å": 0.1, "the_cell's_moment_μB": 3, "moment_on_the_guest_μB": 0.57, "highest_filled_orbital": {"eV": 0.15, "percent_on_the_guest": 24}, "lowest_empty_orbital": {"eV": 1.2, "percent_on_the_guest": 31}}, "0": {"no_atom_moved_in_this_functional": true, "nearest_atoms_Å": {"N": [2.1, 2.11, 2.14, 2.16]}, "guest_off_its_site_Å": 0.08, "largest_move_of_a_host_atom_Å": 0.13, "the_cell's_moment_μB": 2, "moment_on_the_guest_μB": 0.46, "highest_filled_orbital": {"eV": 1.07, "percent_on_the_guest": 34}, "lowest_empty_orbital": {"eV": 1.43, "percent_on_the_guest": 35}}, "-1": {"nearest_atoms_Å": {"N": [2.12, 2.16, 2.18, 2.2]}, "guest_off_its_site_Å": 0.13, "largest_move_of_a_host_atom_Å": 0.26, "percent_of_the_trapped_carrier_on_the_guest": 48}, "-2": {"no_atom_moved_in_this_functional": true, "nearest_atoms_Å": {"N": [2.2, 2.21, 2.22, 2.22]}, "guest_off_its_site_Å": 0.2, "largest_move_of_a_host_atom_Å": 0.32, "the_cell's_moment_μB": 0, "highest_filled_orbital": {"eV": 1.7, "percent_on_the_guest": 43}, "lowest_empty_orbital": {"eV": 5.39, "percent_on_the_guest": 1}}}}, "HSE06": {"moments_and_shares": "Hirshfeld's and Voronoi's, in our DFT code", "nearest_atoms_of_the_replaced_atom_Å": {"N": [2.02, 2.02, 2.03, 2.07]}, "by_charge": {"+4": {"nearest_atoms_Å": {"N": [2.09, 2.16, 2.17, 2.74]}, "guest_off_its_site_Å": 0.71, "largest_move_of_a_host_atom_Å": 2.41, "the_cell's_moment_μB": 0, "highest_filled_orbital": {"eV": 0.41, "percent_on_the_guest": 16}, "lowest_empty_orbital": {"eV": 2.7, "percent_on_the_guest": 17}}, "+1": {"nearest_atoms_Å": {"N": [2.11, 2.11, 2.11, 2.13]}, "guest_off_its_site_Å": 0.04, "largest_move_of_a_host_atom_Å": 0.1, "the_cell's_moment_μB": 3, "moment_on_the_guest_μB": 0.62, "highest_filled_orbital": {"eV": 0.02, "percent_on_the_guest": 12}, "lowest_empty_orbital": {"eV": 1.97, "percent_on_the_guest": 21}}, "0": {"nearest_atoms_Å": {"N": [2.1, 2.11, 2.14, 2.16]}, "guest_off_its_site_Å": 0.08, "largest_move_of_a_host_atom_Å": 0.14, "the_cell's_moment_μB": 2, "moment_on_the_guest_μB": 0.5, "highest_filled_orbital": {"eV": 1.06, "percent_on_the_guest": 21}, "lowest_empty_orbital": {"eV": 2.27, "percent_on_the_guest": 25}}, "-1": {"nearest_atoms_Å": {"N": [2.13, 2.16, 2.18, 2.2]}, "guest_off_its_site_Å": 0.14, "largest_move_of_a_host_atom_Å": 0.27, "the_cell's_moment_μB": 1, "moment_on_the_guest_μB": 0.3, "highest_filled_orbital": {"eV": 1.31, "percent_on_the_guest": 23}, "lowest_empty_orbital": {"eV": 2.44, "percent_on_the_guest": 30}}, "-2": {"nearest_atoms_Å": {"N": [2.21, 2.21, 2.23, 2.23]}, "guest_off_its_site_Å": 0.19, "largest_move_of_a_host_atom_Å": 0.33, "the_cell's_moment_μB": 0, "highest_filled_orbital": {"eV": 1.58, "percent_on_the_guest": 28}, "lowest_empty_orbital": {"eV": 6.24, "percent_on_the_guest": 2}}}}, "DD-RSH-CAM": {"moments_and_shares": "Hirshfeld's and Voronoi's, in our DFT code", "nearest_atoms_of_the_replaced_atom_Å": {"N": [2.02, 2.02, 2.03, 2.07]}, "by_charge": {"+4": {"nearest_atoms_Å": {"N": [2.12, 2.21, 2.28], "Al": [2.71]}, "guest_off_its_site_Å": 0.78, "largest_move_of_a_host_atom_Å": 2.49, "the_cell's_moment_μB": 0, "highest_filled_orbital": {"eV": 0.48, "percent_on_the_guest": 15}, "lowest_empty_orbital": {"eV": 3.53, "percent_on_the_guest": 19}}, "+1": {"nearest_atoms_Å": {"N": [2.13, 2.13, 2.14, 2.15]}, "guest_off_its_site_Å": 0.04, "largest_move_of_a_host_atom_Å": 0.12, "the_cell's_moment_μB": 3, "moment_on_the_guest_μB": 0.52, "highest_filled_orbital": {"eV": -0.09, "percent_on_the_guest": 6}, "lowest_empty_orbital": {"eV": 3.09, "percent_on_the_guest": 18}}, "0": {"nearest_atoms_Å": {"N": [2.12, 2.12, 2.17, 2.18]}, "guest_off_its_site_Å": 0.08, "largest_move_of_a_host_atom_Å": 0.16, "the_cell's_moment_μB": 2, "moment_on_the_guest_μB": 0.42, "highest_filled_orbital": {"eV": 1.13, "percent_on_the_guest": 18}, "lowest_empty_orbital": {"eV": 3.26, "percent_on_the_guest": 23}}, "-1": {"nearest_atoms_Å": {"N": [2.15, 2.17, 2.19, 2.22]}, "guest_off_its_site_Å": 0.12, "largest_move_of_a_host_atom_Å": 0.27, "the_cell's_moment_μB": 1, "moment_on_the_guest_μB": 0.27, "highest_filled_orbital": {"eV": 1.32, "percent_on_the_guest": 20}, "lowest_empty_orbital": {"eV": 3.43, "percent_on_the_guest": 27}}, "-2": {"nearest_atoms_Å": {"N": [2.21, 2.23, 2.23, 2.23]}, "guest_off_its_site_Å": 0.17, "largest_move_of_a_host_atom_Å": 0.33, "the_cell's_moment_μB": 0, "highest_filled_orbital": {"eV": 1.52, "percent_on_the_guest": 24}, "lowest_empty_orbital": {"eV": 7.03, "percent_on_the_guest": 2}}}}}, "structure": {"host": {"relaxed_in": "r²SCAN", "relaxed_by": "our DFT code", "cell": {"a": 10.037, "b": 6.322, "c": 7.426, "beta": 132.42}, "sites": [["Sc", "2a", 0, 0, 0], ["Al", "2a", 0.0914, 0, 0.6677], ["Al", "2a", 0.5068, 0, 0.0055], ["Al", "2a", 0.5827, 0, 0.6645], ["Al", "4b", 0.2545, 0.253, 0.5017], ["Al", "4b", 0.3413, 0.2476, 0.1728], ["N", "2a", 0.2063, 0, 1.0004], ["N", "2a", 0.2828, 0, 0.6684], ["N", "2a", 0.7005, 0, 0.0034], ["N", "2a", 0.7621, 0, 0.6476], ["N", "4b", 0.0329, 0.2643, 0.1804], ["N", "4b", 0.4455, 0.2523, 0.5034]], "starting_structure": "an ordered model of a disordered alloy, made by putting other elements into a structure from the Materials Project or the Crystallography Open Database and relaxing it with the learned potential PET-OMat"}, "defect_in_r²SCAN": {"supercell_vectors_Å": [[-5.012, 6.322, 5.48], [5.012, 6.322, -5.48], [-5.026, 6.322, -5.484]], "the_16_nearest_atoms_from_the_guest_by_charge_Å": {"+2": [["N", 2.08, 0.0, 0.01], ["N", -0.58, 1.73, 1.01], ["N", -0.58, -1.74, 1.01], ["N", -0.65, 0.0, -2.02], ["N", -3.04, 0.0, 0.01], ["Al", -2.51, 1.58, 0.93], ["Al", -2.51, -1.59, 0.93], ["Al", 2.53, 1.61, 0.97], ["Al", 2.53, -1.62, 0.97], ["Al", -2.57, 0.0, -1.85], ["Al", 2.56, 0.0, -1.88], ["Al", 0.04, 1.61, -2.74], ["Al", 0.04, -1.61, -2.74], ["Al", 0.06, 3.2, -0.02], ["Al", 0.06, -3.2, -0.02], ["Al", 0.05, 1.58, 2.79]], "+1": [["N", -0.7, 0.0, -1.99], ["N", -0.64, 1.73, 1.03], ["N", -0.64, -1.73, 1.03], ["N", 2.13, 0.0, 0.02], ["N", -3.09, 0.0, 0.02], ["Al", -2.54, -1.58, 0.95], ["Al", -2.54, 1.58, 0.95], ["Al", 2.52, 1.6, 0.98], ["Al", 2.52, -1.6, 0.98], ["Al", 2.55, 0.0, -1.85], ["Al", 0.01, -1.6, -2.72], ["Al", 0.01, 1.6, -2.72], ["Al", -2.6, 0.0, -1.82], ["Al", 0.02, -3.18, 0.01], ["Al", 0.02, 3.18, 0.01], ["Al", 0.02, 1.58, 2.79]], "0": [["N", -0.66, -0.07, -2.0], ["N", -0.6, 1.68, 1.14], ["N", -0.6, -1.73, 1.1], ["N", 2.16, -0.04, 0.06], ["Al", 0.03, 1.51, -2.67], ["N", -3.07, -0.04, 0.07], ["Al", -2.47, 1.53, 1.01], ["Al", -2.52, -0.05, -1.78], ["Al", 0.04, 3.1, 0.09], ["Al", -2.48, -1.61, 1.0], ["Al", 2.56, -0.05, -1.79], ["Al", 2.53, 1.54, 1.03], ["Al", 0.03, -1.63, -2.68], ["Al", 2.53, -1.62, 1.02], ["Al", 0.04, -3.18, 0.07], ["Al", 0.04, 1.55, 2.85]], "-1": [["N", -0.76, 1.69, 1.04], ["N", -0.77, -1.72, 1.06], ["N", -0.82, 0.01, -2.02], ["N", 2.2, 0.0, 0.01], ["Al", 2.44, -1.56, 0.96], ["Al", 2.45, 1.56, 0.96], ["Al", 2.46, 0.0, -1.82], ["Al", -0.11, -1.54, -2.71], ["Al", -0.09, 3.12, 0.03], ["Al", -0.11, 1.54, -2.71], ["Al", -0.11, -3.13, 0.05], ["Al", -0.09, 1.56, 2.76], ["Al", -2.6, -1.57, 0.95], ["Al", -2.63, 1.54, 0.94], ["Al", -0.1, -1.6, 2.76], ["Al", -2.65, 0.0, -1.81]], "-2": [["N", -0.9, -0.01, -2.01], ["N", 2.21, -0.01, 0.04], ["N", -0.82, 1.74, 1.1], ["N", -0.82, -1.75, 1.1], ["Al", 2.4, -0.01, -1.78], ["Al", 2.37, 1.56, 0.99], ["Al", 2.37, -1.57, 0.99], ["Al", -0.17, 1.53, -2.65], ["Al", -0.17, -1.54, -2.65], ["Al", -0.16, 3.1, 0.08], ["Al", -0.16, -3.11, 0.08], ["Al", -0.16, 1.58, 2.78], ["Al", -0.16, -1.59, 2.78], ["Al", -2.64, 1.55, 0.98], ["Al", -2.64, -1.56, 0.98], ["Al", -2.71, 0.0, -1.76]]}}}, "notes": {"on all the methods": ["Charges from +4 to −4 were calculated, in a supercell of 64 atoms whose images lie 9.8 Å apart. There, at one mean-value k-point, away from Γ, VASP relaxed 88 defect structures with PBEsol, and then, with r²SCAN, the best at each charge that the defect held. A relaxation stops, often at its first step in the second functional, once it is predicted to gain under 4 meV more in the first or 8 meV in the second (16 after its first step), and that gain is counted. One that runs out of steps may have up to 50 meV left. The size correction (after Kumagai and Oba) uses a static permittivity of 8.4 to 10.1 by axis. Of the structures in PBEsol, 28 began from random distortions, at charges of +2, +1, 0, −1 and −2. Where PBEsol left other forms near the best there, the lowest few were relaxed in r²SCAN too. Last, five in PBEsol began from the best structure of a nearby charge. That stage found no clearly lower state that is counted.", "Only the nearest neighbours are listed, so longer bonds may be left out.", "Every value leaves out spin–orbit coupling, which in r²SCAN hardly changes the host's gap.", "The host was relaxed with its symmetry kept. On a coarser k-mesh that both codes took, VASP's gap with the supercell's PAW files differs from our DFT code's in HSE06 by −0.011 eV (−0.2%), and in DD-RSH-CAM by −0.051 eV (−0.8%). The conduction-band bottom is set by our DFT code's gap, so depths below it from VASP's cells would change by as much against VASP's own.", "DD-RSH-CAM's share of exact exchange comes from the electronic permittivity in r²SCAN, and wasn't made self-consistent. Fitted to the screening in the random-phase approximation on r²SCAN's bands, its inverse range is 1.42 Å⁻¹.", "The search can still miss a lower structure. In 91 settled defects of a random sample, twelve further random starting structures at each charge that they held lowered the least energy at some Fermi level by over 0.1 eV in 11, in r²SCAN's first supercell. The median of those falls was 0.4 eV (17% of the gap), and the largest 1.9 eV. Counting unstable charges too, 27 of 424 states fell by over 0.1 eV. This record's values include no such further random structures.", "To scale any error here, 0.1 eV is 1.9% of this crystal's gap in HSE06. The tests and other runs of ours that the methods' notes cite mostly used earlier builds of the programs."], "on r²SCAN": ["Aligned by the mean electrostatic potential, HSE06's valence-band top lies 0.62 eV below r²SCAN's, and its conduction-band bottom 0.05 eV above r²SCAN's, whose gap is 4.67 eV with the supercell's settings. Unless it is said below, a deep level stays put while those edges move, so its depth changes by that edge's shift.", "With r²SCAN, VASP also relaxed the states that are stable or nearly so in a larger supercell, of 128 atoms whose images lie 11.9 Å apart, and corrected them likewise. That changed their energies by −0.08 eV at +2, 0.00 eV at +1, 0.00 eV at 0, +0.01 eV at −1, −0.02 eV at −1 with the hole trapped and −0.01 eV at −2. The results include those changes, while the structures and the relaxation that follows a capture are the first cell's. Any other charge takes the change of the nearest one that was repeated without a trapped carrier. Counting from the valence-band top, the first cell alone gave (+2/+1) at 0.23 eV; (+1/0) at 1.53 eV; (0/−1) unsettled at 2.10 eV; (−1/−2) at 2.99 eV.", "The level (0/−1) isn't settled, since if the localised hole comes out too deep, it comes out too near the valence band. The crossing (0/−2) doesn't depend on that, and lies 2.54 eV above the valence-band top. At the level (−1/−2) the hole is localised on and around one Ag (one with 4 N neighbours). Its energy is taken from the orbital that it empties, in the distorted cell with that orbital filled, since r²SCAN would spread it out, and moves with the valence-band top from r²SCAN to HSE06.", "At a charge of −2, it has 4 N at 2.21 Å, where Sc had 4 N at 2.02 to 2.07 Å. At a charge of 0, with two unpaired electrons and 78% of the atoms' spin on one Ag and three N, it has 4 N at 2.10 to 2.16 Å, where Sc had 4 N at 2.02 to 2.07 Å. At a charge of +1, with three unpaired electrons and 82% of the atoms' spin on one Ag and four N, it has 4 N at 2.12 Å, where Sc had 4 N at 2.02 to 2.07 Å. At a charge of +2, with two unpaired electrons and 77% of the atoms' spin on three N and one Ag, it has 4 N at 2.08 to 2.12 Å, where Sc had 4 N at 2.02 to 2.07 Å. At a charge of −1 the defect has the localised hole. 48% of its orbital is on one Ag, with 33% in all on two N nearby. The Ag's 4 bonds to N, of 2.21 Å, shorten by between 0.01 and 0.10 Å.", "At a charge of +4 it or the atoms near it can rearrange, but the best such structure that was found misses being stable by 0.62 eV where it comes nearest: it has 3 N at 2.08 to 2.15 Å, where Sc had 4 N at 2.02 to 2.07 Å (of which 1 N is now 2.70 Å away), and lies 0.7 Å off the site, and one N atom has moved 2.4 Å off its site, and two N have formed a bond of 1.16 Å.", "These energies put the crystal 84 meV per atom above its competing phases of other formulas, so it is taken as level with them, which narrows the chemical potentials' range or fixes them.", "At a charge of −1 the defect can capture an electron from the conduction-band bottom, which frees 2.35 eV. The atoms then move, by 1.0 amu^½ Å in mass-weighted distance, and give 0.55 eV to phonons, so the emission peaks at 1.81 eV. Of that relaxation, 0.25 eV is the correction for the cell's size, mostly for the ions' polarisation beyond it. The motion and its forces are only those within the cell. By the forces that set off that motion, the phonons' mean energy is 83 meV, and so the Huang–Rhys factor is 6.5. That makes the band 0.50 eV wide at half its height in the cold, and 0.52 eV at 300 K. The two states' parabolas cross 1.5 eV up, which is the classical barrier to capture without light. Any error in HSE06's gap passes into these energies. Stiff modes rule the phonons' mean energy, so the Huang–Rhys factor is a lower bound. This isn't the light of a transition within Ag's own d or f shells, which wasn't calculated. In our tests of an earlier version of this method in GaN, emission peaks were 0.15 to 0.9 eV too low, or 4 to 26% of its gap.", "Where Ag has a partly filled d or f shell, its levels are less sure, since r²SCAN misplaces such a shell.", "By this method a hole also traps itself in the perfect crystal, by 0.40 eV, so no more than the rest of its depth binds it to the defect.", "These numbers aren't settled, and are only for information. Counted from the valence-band top, the runs put the level (0/−1) at 2.09 eV.", "With the Fermi level at the valence-band top, the formation energy is 4.45 eV at a charge of +3 and 22.60 eV at −4. By these runs those charges are never stable, and in a larger cell the defect may not keep them.", "N₂ is taken as no richer than at 1000 K and 1 bar, and all else is at 0 K. With the Fermi level less than 0.39 eV below the conduction-band bottom its energy is below zero, so it would form until it had pushed the Fermi level back. No growth is in equilibrium with so unstable a crystal. ", "The size correction reaches 3.4 eV in the first supercell, so the energy at a charge of +4 and −3 is less sure. The level (+2/+1) lies inside r²SCAN's own valence band, and would leave the gap if it moved with that edge to HSE06's. By this method, the last hole at a charge of +2 is bound hardly more deeply, if at all, than one that traps itself in the perfect crystal, which gains 0.40 eV with its self-interaction avoided. So it may belong or pass to the host, and that charge may not be stable. HSE06 often makes so wide a gap too narrow, by a few tenths of an eV or, in the widest, by over 2 eV, so levels may lie further from one edge or both than is given, and one just inside the true gap may be missed. The edges' error also passes into the formation energies of charged states, and of those with a shallow or localised carrier.", "The chemical potentials rest on energies at 0 K in r²SCAN, by our DFT code, of the elements, the host and any competing phases, each relaxed within its symmetry and searched for lower magnetic states in small cells. Those phases were picked from lists of known and predicted crystals by earlier calculations and learned potentials' estimates, so one may have been missed. Unmeasured cells that seem to be only the host with a little of the guest weren't counted."], "on HSE06": ["Our DFT code then relaxed the perfect cell and eleven of the defect's structures in HSE06, on the same lattice. The perfect cell's atoms moved by up to 0.01 Å, which gained 0.01 eV, and the defect's structures were given the same moves beforehand. The valence-band top and the gap of 5.35 eV are HSE06's by our DFT code for the crystal's own cell, whose atoms were relaxed likewise, but on a k-mesh and with its symmetry kept. That hardly changed the gap.", "At each structure's end our DFT code searched for a lower electronic state, with the net spin free. The atoms were held in that search, so it can miss a state that is lower only once they have moved. For the states that count it found none more than 0.03 eV lower.", "With r²SCAN, VASP also relaxed the states that are stable or nearly so in a larger supercell, of 128 atoms whose images lie 11.9 Å apart, and corrected them likewise. That changed their energies by −0.08 eV at +2, 0.00 eV at +1, 0.00 eV at 0, −0.02 eV at −1 and −0.01 eV at −2. HSE06 wasn't run in that cell, and its energies at those charges are given the same changes. Any other charge takes the change of the nearest one that was repeated without a trapped carrier. Where its own hole is spread and not trapped, that state takes the change of the one without it.", "As the Fermi level rises through the gap, the defect's charge goes from +4 to +1, then 0, then −1, then −2. (+4/+1) lies 0.11 eV above the valence-band top and 5.24 eV below the conduction-band bottom. It takes more than one electron at once (negative U), and there the charge +3 lies 1.10 eV higher and +2 lies 0.18 eV higher. (+1/0) lies 1.30 eV above the valence-band top and 4.05 eV below the conduction-band bottom. (0/−1) lies 1.95 eV above the valence-band top and 3.39 eV below the conduction-band bottom. (−1/−2) lies 2.61 eV above the valence-band top and 2.74 eV below the conduction-band bottom.", "Counting from the valence-band top, the study from r²SCAN's energies, in the same gap, has (+2/+1) at 0.31 eV; (+1/0) at 1.54 eV; (0/−1) unsettled at 2.09 eV; (−1/−2) at 2.99 eV. That study's energy at a charge of −1 isn't plain r²SCAN's, whose self-interaction tends to spread a carrier. The trapped hole's energy is taken from its orbital, as calculated in the same structure without that carrier.", "At a charge of −2, it has 4 N at 2.22 Å, where Sc had 4 N at 2.02 to 2.06 Å. At a charge of −1, with one unpaired electron and 64% of the atoms' spin on one N and one Ag, it has 4 N at 2.13 to 2.20 Å, where Sc had 4 N at 2.02 to 2.06 Å. At a charge of 0, with two unpaired electrons and 76% of the atoms' spin on one Ag and three N, it has 4 N at 2.10 to 2.16 Å, where Sc had 4 N at 2.02 to 2.06 Å. At a charge of +1, with three unpaired electrons and 79% of the atoms' spin on one Ag and four N, it has 4 N at 2.11 Å, where Sc had 4 N at 2.02 to 2.06 Å. At a charge of +4, it has 3 N at 2.09 to 2.17 Å, where Sc had 4 N at 2.02 to 2.06 Å (of which 1 N is now 2.74 Å away), and lies 0.7 Å off the site, and one N atom has moved 2.4 Å off its site, and two N have formed a bond of 1.11 Å.", "The defect's own relaxation in HSE06 gained 0.12 eV at +4, 0.06 eV at +3, 0.03 eV at +2, 0.00 eV at +1, 0.02 eV at 0, 0.01 eV at −1, 0.01 eV at −2, 0.01 eV at −3 and 0.01 eV at −4. With self-interaction taken out, the study in r²SCAN traps a hole 2.99 eV from the valence-band top, at a charge of −1. Methods can differ by half an eV or more on such a carrier, even on one structure.", "At a charge of −1 the defect can capture an electron from the conduction-band bottom, which frees 2.74 eV. The atoms then move, by 1.0 amu^½ Å in mass-weighted distance, and give 0.55 eV to phonons, so the emission peaks at 2.19 eV. Of that relaxation, 0.25 eV is the correction for the cell's size, mostly for the ions' polarisation beyond it. The motion and its forces are only those within the cell. By the forces that set off that motion, the phonons' mean energy is 83 meV, and so the Huang–Rhys factor is 6.6. That makes the band 0.50 eV wide at half its height in the cold, and 0.52 eV at 300 K. The two states' parabolas cross 2.2 eV up, which is the classical barrier to capture without light. Any error in HSE06's gap passes into these energies. Stiff modes rule the phonons' mean energy, so the Huang–Rhys factor is a lower bound. This isn't the light of a transition within Ag's own d or f shells, which wasn't calculated. This hybrid's light, as it's calculated here, wasn't checked against measurement.", "Where Ag has a partly filled d or f shell, its levels are less sure, since its starting structures and spins come from semilocal functionals, and a hybrid too can misplace such a shell. That near the valence-band top, and at so high a charge, (+4/+1) may not lie in the gap at all, given the error of the correction for the cell's size.", "In the study in r²SCAN, the last hole at a charge of +4 is bound hardly more deeply, if at all, than one that traps itself in the perfect crystal, which gains 0.40 eV with its self-interaction avoided. So it may belong or pass to the host, and that charge may not be stable. HSE06 often makes so wide a gap too narrow, by a few tenths of an eV or, in the widest, by over 2 eV, so levels may lie further from one edge or both than is given, and one just inside the true gap may be missed.", "The search can miss holes that are trapped on separate anions, and the hybrid was given a further start for them only where its notes say so, on one choice of atoms. So a state with several holes may lie lower than any here, by some tenths of an eV or more, which would move or add levels on the valence band's side."], "on DD-RSH-CAM": ["Our DFT code then relaxed the perfect cell and eleven of the defect's structures in DD-RSH-CAM, on the same lattice. The perfect cell's atoms moved by up to 0.01 Å, which gained 0.01 eV, and the defect's structures were given the same moves beforehand. The valence-band top and the gap of 6.00 eV are DD-RSH-CAM's by our DFT code for the crystal's own cell, whose atoms were relaxed likewise, but on a k-mesh and with its symmetry kept. That hardly changed the gap. DD-RSH-CAM's share of exact exchange falls from 100% at short range to 22% at long range, which is the inverse of the crystal's electronic permittivity, and is half way between at 0.3 Å.", "At each structure's end our DFT code searched for a lower electronic state, with the net spin free. The atoms were held in that search, so it can miss a state that is lower only once they have moved. For the states that count it found none more than 0.03 eV lower.", "With r²SCAN, VASP also relaxed the states that are stable or nearly so in a larger supercell, of 128 atoms whose images lie 11.9 Å apart, and corrected them likewise. That changed their energies by −0.08 eV at +2, 0.00 eV at +1, 0.00 eV at 0, −0.02 eV at −1 and −0.01 eV at −2. DD-RSH-CAM wasn't run in that cell, and its energies at those charges are given the same changes. Any other charge takes the change of the nearest one that was repeated without a trapped carrier. Where its own hole is spread and not trapped, that state takes the change of the one without it.", "As the Fermi level rises through the gap, the defect's charge goes from +4 to +1, then 0, then −1, then −2. (+4/+1) lies 0.70 eV above the valence-band top and 5.30 eV below the conduction-band bottom. It takes more than one electron at once (negative U), and there the charge +3 lies 1.33 eV higher and +2 lies 0.35 eV higher. (+1/0) lies 1.90 eV above the valence-band top and 4.11 eV below the conduction-band bottom. (0/−1) lies 2.48 eV above the valence-band top and 3.53 eV below the conduction-band bottom. (−1/−2) lies 3.08 eV above the valence-band top and 2.92 eV below the conduction-band bottom.", "Counting from the valence-band top, the study from r²SCAN's energies, in HSE06's gap of 5.3 eV, has (+2/+1) at 0.31 eV; (+1/0) at 1.54 eV; (0/−1) unsettled at 2.09 eV; (−1/−2) at 2.99 eV. That puts (+2/+1) 5.04 eV, (+1/0) 3.81 eV and (−1/−2) 2.35 eV below HSE06's conduction-band bottom. That study's energy at a charge of −1 isn't plain r²SCAN's, whose self-interaction tends to spread a carrier. The trapped hole's energy is taken from its orbital, as calculated in the same structure without that carrier.", "At a charge of −2, it has 4 N at 2.23 Å, where Sc had 4 N at 2.02 to 2.06 Å. At a charge of −1, with one unpaired electron and 69% of the atoms' spin on one N and one Ag, it has 4 N at 2.15 to 2.22 Å, where Sc had 4 N at 2.02 to 2.06 Å. At a charge of 0, with two unpaired electrons and 80% of the atoms' spin on three N and one Ag, it has 4 N at 2.12 to 2.18 Å, where Sc had 4 N at 2.02 to 2.06 Å. At a charge of +1, with three unpaired electrons and 81% of the atoms' spin on one Ag and four N, it has 4 N at 2.14 Å, where Sc had 4 N at 2.02 to 2.06 Å. At a charge of +4, it has 3 N at 2.12 to 2.28 Å, where Sc had 4 N at 2.02 to 2.06 Å (of which 1 N is now 2.77 Å away), and lies 0.8 Å off the site, and one N atom has moved 2.5 Å off its site, and two N have formed a bond of 1.10 Å.", "The defect's own relaxation in DD-RSH-CAM gained 0.34 eV at +4, 0.19 eV at +3, 0.09 eV at +2, 0.02 eV at +1, 0.05 eV at 0, 0.05 eV at −1, 0.02 eV at −2, 0.02 eV at −3 and 0.02 eV at −4. With self-interaction taken out, the study in r²SCAN traps a hole 2.99 eV from the valence-band top, at a charge of −1. Methods can differ by half an eV or more on such a carrier, even on one structure.", "At a charge of −1 the defect can capture an electron from the conduction-band bottom, which frees 2.92 eV. The atoms then move, by 1.0 amu^½ Å in mass-weighted distance, and give 0.58 eV to phonons, so the emission peaks at 2.34 eV. Of that relaxation, 0.25 eV is the correction for the cell's size, mostly for the ions' polarisation beyond it. The motion and its forces are only those within the cell. By the forces that set off that motion, the phonons' mean energy is 82 meV, and so the Huang–Rhys factor is 7.1. That makes the band 0.51 eV wide at half its height in the cold, and 0.54 eV at 300 K. The two states' parabolas cross 2.4 eV up, which is the classical barrier to capture without light. Any error in DD-RSH-CAM's gap passes into these energies. Stiff modes rule the phonons' mean energy, so the Huang–Rhys factor is a lower bound. This isn't the light of a transition within Ag's own d or f shells, which wasn't calculated. This hybrid's light, as it's calculated here, wasn't checked against measurement.", "Where Ag has a partly filled d or f shell, its levels are less sure, since its starting structures and spins come from semilocal functionals, and a hybrid too can misplace such a shell.", "In the study in r²SCAN, the last hole at a charge of +4 is bound hardly more deeply, if at all, than one that traps itself in the perfect crystal, which gains 0.40 eV with its self-interaction avoided. So it may belong or pass to the host, and that charge may not be stable.", "The search can miss holes that are trapped on separate anions, and the hybrid was given a further start for them only where its notes say so, on one choice of atoms. So a state with several holes may lie lower than any here, by some tenths of an eV or more, which would move or add levels on the valence band's side.", "No charge more positive than +4 was calculated, though it may reach one, so a level may be missing, and the formation energy too high."]}, "run_times": ["HSE06 single point, with a search for lower states, in our DFT code, 2 runs (64 atoms): 65 to 113 s each on 8 vCPUs (AMD EPYC).", "HSE06 relaxation, with a search for lower states, in our DFT code, 12 runs (64 atoms): 65 to 1,981 s each on 8 vCPUs (AMD EPYC, Intel Xeon).", "HSE06 band edges of the host in our DFT code (16 atoms): 15 s on 16 vCPUs (AMD EPYC).", "HSE06 relaxation of the host's own cell in our DFT code (16 atoms): 73 s on 8 vCPUs (Intel Xeon).", "HSE06 band edges of the host in our DFT code (16 atoms): 43 s on 8 vCPUs (AMD EPYC).", "DD-RSH-CAM single point, with a search for lower states, in our DFT code, 2 runs (64 atoms): 80 to 198 s each on 8 vCPUs (AMD EPYC).", "DD-RSH-CAM relaxation, with a search for lower states, in our DFT code, 12 runs (64 atoms): 95 to 2,090 s each on 8 vCPUs (AMD EPYC, Intel Xeon).", "DD-RSH-CAM band edges of the host in our DFT code (16 atoms): 23 s on 16 vCPUs (AMD EPYC).", "DD-RSH-CAM relaxation of the host's own cell in our DFT code (16 atoms): 127 s on 8 vCPUs (Intel Xeon).", "DD-RSH-CAM band edges of the host in our DFT code (16 atoms): 192 s on 8 vCPUs (Intel Xeon).", "HSE06 single point of a reference in our DFT code, 2 runs (1 to 2 atoms): 20 to 32 s each on 8 vCPUs (AMD EPYC).", "r²SCAN single point, with a search for lower states, in our DFT code, 6 runs (64 atoms): 20 to 245 s each on 8 vCPUs (AMD EPYC, Intel Xeon).", "r²SCAN single point of a reference in our DFT code, 2 runs (1 to 2 atoms): 7 to 8 s each on 8 vCPUs (AMD EPYC)."]}